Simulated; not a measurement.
{"formula": "Mg2FeMoO6", "space_group": "P1", "property": "band gap and magnetic moments under pressure", "method": {"name": "r²SCAN+U (U = 2.5 eV on Fe and 2.7 eV on Mo), from cells of slightly less and more volume with the shape and atoms relaxed, at 0 K", "program": "dft", "known_error": "In our tests of r²SCAN on nine mostly stiff crystals without moments, the gap's dE/d ln V was on average 1.0 eV from the measured one and its dE/dP 7 meV per GPa, though a soft crystal's error per GPa can be many times that, and those tests say nothing of a magnet's slopes."}, "notes": ["The remaining notes are on the crystal's structure and ground state.", "In our tests on oxides, the gap in r²SCAN with a U missed measured ones by 0.5 eV on average, and was about as often too wide as too narrow.", "r²SCAN+U can choose the wrong magnetic order, or give one to a crystal that really has none."], "caution": "Some of these results are doubtful; see the notes after them.", "structure": {"cell": {"a": 5.14, "b": 5.152, "c": 5.476, "alpha": 117.19, "beta": 90.99, "gamma": 119.63}, "sites": [["Mg", "1a", 0, 0, 0], ["Mg", "1a", 0.4955, 0.993, 0.4919], ["Fe", "1a", 0.7792, 0.5619, 0.3486], ["Mo", "1a", 0.294, 0.5882, 0.8791], ["O", "1a", 0.1017, 0.7772, 0.1697], ["O", "1a", 0.1915, 0.7581, 0.6842], ["O", "1a", 0.3918, 0.4867, 0.1756], ["O", "1a", 0.5571, 0.4829, 0.6935], ["O", "1a", 0.6753, 0.0599, 0.1626], ["O", "1a", 0.9267, 0.1368, 0.6966]], "relaxed_in": "r²SCAN+U (U = 2.5 eV on Fe and 2.7 eV on Mo)", "starting_structure": "a calculated one from the Alexandria database"}, "values": {"gap_slope_with_pressure_meV_per_GPa": -20.9, "gap_slope_with_log_volume_eV": 2.88, "least_direct_gap_slope_with_log_volume_eV": null, "log_moment_slope_with_log_volume": 0.03, "hydrostatic_bulk_modulus_GPa": 137}, "ground_state": {"method": "r²SCAN+U", "program": "dft", "energy_above_hull_meV_per_atom": 77, "band_gap_eV": 0.97, "magnetic_order": "antiferromagnetic"}, "notes_on_the_results": {"notes": ["With 2% less and more volume (steps of 0.02 in ln V), and the shape and atoms relaxed, in the same magnetic order, the pressure changes by +3.01 and −2.49 GPa, which is a bulk modulus of 137 GPa. Each 1% of volume changes a by 0.27%, b by 0.30% and c by 0.33%, and the angles too.", "The r²SCAN+U gap changes by −57 meV when squeezed and by +59 meV when stretched, so dE/d ln V is 2.88 eV and dE/dP is −20.9 meV per GPa.", "The least direct gap changes by −68 meV when squeezed and by +87 meV when stretched. Those make no single slope. The squeezed side alone gives a dE/d ln V of 3.40 eV and the stretched side 4.35, and neither counts as a result.", "The integral of the spin density's size, which is 0.40 μB per atom, changes by −0.04% when squeezed and by +0.08% when stretched, so d ln m/d ln V is 0.03."]}, "run_times": {"this_property": ["r²SCAN+U relaxation in a fixed cell, 9 runs (20 atoms, 192 k-points, spin-polarised): from 78 s (4 steps) to 4.0 min (7 steps) on 16 vCPUs, summing to 23 min.", "r²SCAN+U single point with band energies, 3 runs (20 atoms, 192 k-points, bands at 97 k-points, spin-polarised): 59 to 82 s each on 16 vCPUs (AMD EPYC), summing to 3.4 min.", "Together these used 7.2 vCPU-hours."]}}